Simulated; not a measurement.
{"formula": "BaMnN3", "space_group": "Cmcm", "property": "phonon spectrum", "method": {"name": "harmonic phonons by finite displacements in r²SCAN", "program": "Our DFT code for the forces and phonopy 4.13 for the interpolation, with our own scripts for the force constants and sums", "known_error": "In our tests of r²SCAN, 11 of 136 crystals with a measured structure had an imaginary mode, and in 7 crystals whose lowest mode was at 20i to 73i cm⁻¹, VASP's lay within 9 cm⁻¹ of it."}, "notes": ["The force constants are from frozen waves at 6 distinct wavevectors, on a superlattice that is at least 8 Å across.", "Its magnetic state has less symmetry than its space group, as has any distortion that comes with it, which can split modes, and where it makes two kinds of one named point, the softer is listed.", "The electrons are smeared by 0.15 eV, which weakens any anomaly that comes from the Fermi surface.", "The zone's boundary is listed only where a wave doubles the cell.", "The k-points can move a metal's low modes far: in our tests a denser mesh raised one by half in one metal, and made a large imaginary one real in another.", "The dispersion's lines are in the reciprocal axes of the conventional cell, and run from Γ up to the wave that doubles the primitive cell. A point with * is interpolated, which is least sure for the lowest branches, and can make a real mode imaginary. On a superlattice under 10 Å across, a low mode with * can be off by half or more, as one was in our test of HfVGe. The moments make some equivalent directions unlike. Each line is only one of those, and its indices don't say which.", "A negative frequency is an imaginary one.", "Wavevectors q are in the reciprocal axes of the conventional cell. After ≡ comes the shortest equivalent one.", "The remaining notes are on the crystal's structure and ground state.", "r²SCAN can give a metal moments that are too large, or that the real one lacks, and can choose the wrong order."], "caution": "Some of these results are doubtful; see the notes after them.", "values": {"has_imaginary_modes": true, "most_imaginary_frequency_cm-1": -153, "most_imaginary_at": "q = (1, 0, 0) ≡ (0, 1, 0)", "highest_frequency_cm-1": 1384, "optical_frequencies_at_gamma_cm-1": [-146, 63, 89, 101, 114, 114, 117, 144, 175, 194, 196, 259, 269, 272, 330, 349, 354, 355, 380, 412, 472, 504, 514, 591, 777, 1333, 1384], "frequencies_at_zone_boundary_cm-1": {"q = (1, 0, 0) ≡ (0, 1, 0)": [-153, 53, 55, 64, 77, 97, 105, 106, 113, 116, 140, 193, 193, 198, 228, 234, 268, 321, 348, 354, 360, 375, 425, 469, 505, 514, 594, 779, 1352, 1361], "q = (1, 0, 1/2) ≡ (0, 1, 1/2)": [-93, -64, 75, 78, 82, 86, 103, 107, 111, 114, 131, 135, 241, 250, 258, 264, 292, 299, 335, 350, 355, 366, 462, 467, 502, 511, 681, 788, 1354, 1356], "q = (0, 0, 1/2)": [-70, -28, 67, 72, 74, 83, 87, 94, 112, 113, 154, 155, 225, 227, 257, 268, 282, 287, 345, 357, 387, 394, 456, 456, 501, 508, 681, 788, 1352, 1358], "q = (1/2, 1/2, 0)": [78, 81, 84, 85, 94, 103, 104, 139, 152, 190, 206, 227, 235, 250, 278, 280, 300, 351, 365, 366, 384, 390, 392, 408, 485, 499, 672, 789, 1334, 1340], "q = (1/2, 1/2, 1/2)": [79, 83, 91, 93, 96, 99, 145, 152, 165, 170, 208, 248, 256, 256, 269, 296, 333, 337, 374, 375, 391, 395, 400, 408, 483, 491, 682, 791, 1334, 1336]}, "dispersion_cm-1": {"(ζ, 0, 0)": {"ζ = 0": [-146, 0, 0, 0, 63, 89, 101, 114, 114, 117, 144, 175, 194, 196, 259, 269, 272, 330, 349, 354, 355, 380, 412, 472, 504, 514, 591, 777, 1333, 1384], "ζ = 1/2*": [75, 80, 84, 87, 96, 103, 105, 140, 151, 196, 197, 226, 237, 258, 269, 284, 300, 351, 363, 368, 384, 389, 394, 408, 485, 499, 672, 789, 1334, 1340], "ζ = 1": [-153, 53, 55, 64, 77, 97, 105, 106, 113, 116, 140, 193, 193, 198, 228, 234, 268, 321, 348, 354, 360, 375, 425, 469, 505, 514, 594, 779, 1352, 1361]}, "(0, ζ, 0)": {"ζ = 0": [-146, 0, 0, 0, 63, 89, 101, 114, 114, 117, 144, 175, 194, 196, 259, 269, 272, 330, 349, 354, 355, 380, 412, 472, 504, 514, 591, 777, 1333, 1384], "ζ = 1/2*": [-149, -13, 34, 66, 72, 84, 101, 112, 114, 115, 143, 182, 195, 196, 247, 250, 271, 325, 349, 354, 358, 377, 418, 471, 505, 514, 592, 778, 1339, 1376], "ζ = 1": [-153, 53, 55, 64, 77, 97, 105, 106, 113, 116, 140, 193, 193, 198, 228, 234, 268, 321, 348, 354, 360, 375, 425, 469, 505, 514, 594, 779, 1352, 1361]}, "(0, 0, ζ)": {"ζ = 0": [-146, 0, 0, 0, 63, 89, 101, 114, 114, 117, 144, 175, 194, 196, 259, 269, 272, 330, 349, 354, 355, 380, 412, 472, 504, 514, 591, 777, 1333, 1384], "ζ = 1/4*": [-126, 35, 43, 56, 67, 90, 94, 113, 114, 138, 143, 150, 194, 233, 240, 246, 322, 330, 340, 344, 359, 380, 437, 468, 503, 511, 633, 784, 1338, 1375], "ζ = 1/2": [-70, -28, 67, 72, 74, 83, 87, 94, 112, 113, 154, 155, 225, 227, 257, 268, 282, 287, 345, 357, 387, 394, 456, 456, 501, 508, 681, 788, 1352, 1358]}}, "density_of_states": {"bin_width_cm-1": 100, "percent_of_modes": [20, 17, 17, 18, 12, 2, 3, 3, 0, 0, 0, 0, 0, 7], "percent_imaginary": 1.4}, "mean_frequency_cm-1": null, "zero_point_energy_meV_per_atom": null, "vibrational_entropy_J_per_K_mol_atoms": null, "isochoric_heat_capacity_J_per_K_mol_atoms": null}, "structure": {"cell": {"a": 4.161, "b": 12.606, "c": 5.727}, "sites": [["Ba", "4c", 0, 0.3703, 0.25], ["Mn", "4c", 0, 0.0842, 0.25], ["N", "4a", 0, 0, 0], ["N", "8g", 0.1517, 0.6735, 0.25]], "relaxed_in": "r²SCAN", "starting_structure": "a calculated one from the Alexandria database"}, "ground_state": {"method": "r²SCAN", "program": "our DFT code", "energy_above_hull_meV_per_atom": 9, "magnetic_order": "antiferromagnetic"}, "notes_on_the_results": {"notes": ["The imaginary modes weren't calculated again with more k-points, although too few can make one where the bands are steep.", "There are imaginary modes at 4 of the 6 wavevectors that were calculated. The lowest calculated mode is 153i cm⁻¹ at the zone-boundary point q = (1, 0, 0) ≡ (0, 1, 0). It has 98% of its kinetic energy on N. N moves furthest. So in r²SCAN the crystal would distort at 0 K, but that functional can invent such a mode in a magnetic metal. In our test it gave a stable ferromagnet (hcp Co) a mode of about 250i cm⁻¹ in two codes, where PBEsol has a real one at 266 cm⁻¹.", "The sums over the modes don't count as values, since they need every mode to be real. With every imaginary mode, which is 1.4% of all, taken as a real one of the same size, the sums over the zone give a mean frequency of 349 cm⁻¹, a zero-point energy of 64.9 meV per atom, and at 298 K an entropy of 24.3 and a heat capacity of 19.6 J/(K·mol of atoms). The lowest gap in the spectrum runs from 514 to 591 cm⁻¹.", "It's calculated as a metal, without LO–TO splitting, so if the real crystal has a gap, the top of each band of modes may be too low.", "The forces are those of its calculated antiferromagnetic order at 0 K.", "The remaining notes are on the crystal's structure and ground state.", "In its magnetic order, a distortion strains the crystal by up to 0.5% and shifts atoms by up to 0.02 Å, which is averaged out in the structure that is given.", "The ground state's bands, in r²SCAN, touch or overlap only slightly, and that functional can close a real gap."]}, "run_times": {"this_property": ["Our DFT code, r²SCAN single point, 85 runs (spin-polarised): from 24 s (20 atoms, 192 k-points) to 95 s (40 atoms, 96 k-points) on 16 vCPUs, summing to 80 min.", "phonopy, phonon spectrum and thermal properties from given force constants (10 atoms): 2 s on 4 vCPUs (AMD EPYC).", "phonopy, phonon density of states from given force constants (10 atoms): 2 s on 4 vCPUs (AMD EPYC).", "phonopy, phonon dispersion from given force constants (10 atoms): 1 s on 4 vCPUs (AMD EPYC).", "Together these used 21 vCPU-hours."]}}